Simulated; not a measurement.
{"formula": "Ba3Dy2P4S16", "space_group": "Pbcn", "property": "the gap and the moments in a hybrid functional", "method": {"name": "a hybrid functional, starting from the crystal as relaxed in r²SCAN", "program": "dft", "settings": {"hybrid": "r2SCANh"}, "run_in": "r²SCANh", "as_run": ["The DFT code calculated the crystal as relaxed in r²SCAN, with no atom moved, in r²SCANh, which has 10% exact exchange at every range, with the rest of exchange and correlation from r²SCAN."], "in_general": "Bands and any moments are made self-consistent in the hybrid from the ground state's magnetic order, with atoms held and without spin–orbit coupling. The less a crystal screens, the more exact exchange it needs. In our tests against 125 nonmagnetic solids' measured gaps, HSE06 was mostly nearer where PBE0 gave under 5 eV, which averaged 0.5 too wide. PBE0 was nearer above. Beyond 6.5 eV both fell short. The DFT code gives the levels and the moments, and our own scripts find the band edges among them.", "caveats": ["The 4f electrons of Dy are held in the core, so these bands lack their levels, some of which may really lie inside a gap.", "Our PAW files hold the 4f electrons of Dy in the core, as those of a trivalent ion, so its 4f moments and levels are left out unless a method treats that shell by name."]}, "notes": ["The DFT code calculated the crystal as relaxed in r²SCAN, with no atom moved, in r²SCANh, which has 10% exact exchange at every range, with the rest of exchange and correlation from r²SCAN.", "The 4f electrons of Dy are held in the core, so these bands lack their levels, some of which may really lie inside a gap."], "values": {"band_gap_by_r²SCANh_in_eV": 3.37}, "structure": {"cell": {"a": 19.276, "b": 10.348, "c": 12.7}, "sites": [["Ba", "4c", 0, 0.117, 0.25], ["Ba", "8d", 0.2271, 0.2106, 0.6083], ["Dy", "8d", 0.0733, 0.372, 0.8875], ["P", "8d", 0.1025, 0.4954, 0.1399], ["P", "8d", 0.131, 0.0632, 0.9515], ["S", "8d", 0.0166, 0.388, 0.0992], ["S", "8d", 0.0322, 0.1201, 0.9149], ["S", "8d", 0.0685, 0.3206, 0.6696], ["S", "8d", 0.1469, 0.07, 0.1121], ["S", "8d", 0.15, 0.1145, 0.3941], ["S", "8d", 0.1517, 0.4341, 0.2694], ["S", "8d", 0.1673, 0.4949, 0.5144], ["S", "8d", 0.1915, 0.2087, 0.8861]], "relaxed_in": "r²SCAN", "starting_structure": "a measured one from the Crystallography Open Database"}, "notes_on_the_results": {"notes": ["Band gap (r²SCANh): 3.37 eV, indirect, from Γ to a point near k = (0.03, 0.27, 0.27). At their nearest, the two edges' k-points lie 0.21 Å⁻¹ apart. The least direct gap is 3.38 eV, at a point near k = (0, 0, 0.17). r²SCAN's own gap is 2.74 eV, and its least direct gap is 2.75 eV. Here k is in the reciprocal axes of the conventional cell."]}, "run_times": {"this_calculation": ["r²SCANh single point with band energies (100 atoms, 2 k-points, bands at 2 k-points): 2.1 h on 32 vCPUs (Intel Xeon)."]}}